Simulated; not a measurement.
{"material": "I4/mmm Mn₂Au(110) on I4/mmm Pt₂Si(101)", "family": "joints between two conductors", "design": {"substrate": "Pt2Si", "film": "Mn2Au", "fit": 1}, "method": "One abrupt interface between two stoichiometric slabs in vacuum, at 0 K, with the film strained to the substrate. Indices are on the axes of each space group's standard setting. Each crystal was relaxed beforehand in r²SCAN+rVV10 in VASP. The learned potential PET-MAD ranked its faces and endings, and with D3 chose the arrangement, and but for magnetic metals and some other magnets set the film's thinning and inner displacements and each slab's far face, which DFT holds as they are. r²SCAN+rVV10 in our DFT code (PAW, 480 eV, dipole correction) relaxed up to 6 Å on each side of the interface, and the same atoms of each slab alone, for up to three pairs of endings. The values are those of the pair with the highest work of separation less the cost of its two cuts, which is the potential's less what the bare slabs gain in DFT.", "check_against_measurements": {"summary": "The works were compared with published values for 30 pairs. The 6 pairs of solid elements, whose values rest on estimated surface energies, were 0.27 J/m² off (root mean square), but the 24 of a metal on a carbide, nitride or boride, mostly measured as liquid drops and then raised by 28% (the median by which the solid metals' calculated surface energies exceed their liquids' measured surface tensions), were 1.3 J/m² too high on average, and their differences hardly beat predicting none (1.15 against 1.26 J/m²). The work functions of 41 faces, nearly all of elements, were 0.31 eV off, and 0.11 eV too low on average. Works between other compounds, and the distance, are unchecked. About a fifth of the library was added after this comparison: most of its magnets, ordered alloys and semimetals, every crystal of over 24 atoms, and those with Pr, Nd or a noble gas.", "properties": {"work of separation": {"bar": "missed, with an error in a change of 1.18 J/m², against a bar of 0.45 and 1.44 for predicting no change", "least_change_taken_as_resolved": "1.45 J/m²"}, "contact potential": {"bar": "missed, with an error in a change of 0.41 eV, against a bar of 0.30 and 0.82 for predicting no change", "least_change_taken_as_resolved": "0.45 eV"}}}, "warnings": ["r²SCAN often makes a magnetic metal's moments too large, as it may Mn₂Au's.", "Nothing tests how far the two crystals would react in time, or whether this interface could be grown. Other faces, endings or oxygen contents can give very different values."], "substrate": {"formula": "Pt2Si", "space_group": "I4/mmm", "lattice_lengths_A": [3.938, 3.938, 5.954], "face": "(101)", "cells_in_the_ending": 1, "outer_planes_before_relaxing": "Pt, Si at 0.8 Å, Pt at 1.6 Å", "on_the_relaxed_bare_face": "each element's outermost atom lies at a depth of 0.0 Å for Pt and 0.5 Å for Si", "bare_work_function_eV": 5.04}, "film": {"formula": "Mn2Au", "space_group": "I4/mmm", "lattice_lengths_A": [3.306, 3.306, 8.453], "face": "(110)", "cells_in_the_ending": 1, "outer_planes_before_relaxing": "Mn₂Au, Mn₂Au at 2.3 Å", "on_the_relaxed_bare_face": "each element's outermost atom lies at a depth of 0.0 Å for Mn and 0.0 Å for Au", "space_group_note": "The group is that without the spins. The cell was relaxed in a magnetic order of lower symmetry.", "note": "The lattice lengths are the unstrained crystal's, and the bare levels the strained film's.", "bare_work_function_eV": 4.8}, "fit": "3 cells of Mn₂Au(110) on 4 of Pt₂Si(101), with [3-31] along [010], in 56.2 Å² and 93 atoms; the film is strained by −0.4% and −4.8% in the plane and +2.9% along its normal", "values": {"work_of_separation_J_per_m2": 2.72, "shortest_distance_across_A": 2.51, "contact_potential_eV": -0.24}, "standard_errors": {}, "definitions": {"work_of_separation_J_per_m2": "The energy to part the interface into two relaxed slabs, with the film still strained.", "shortest_distance_across_A": "The shortest distance between an atom of the substrate and one of the film.", "contact_potential_eV": "The film's work function less the substrate's, on the bare faces that join."}, "search": ["the learned potential PET-MAD, with D3's dispersion, relaxed 32 placings, and has a work of separation of 3.52 J/m² for this one", "Pt₂Si ends, before relaxing and in one cell of its face, in Pt, Si at 0.8 Å, Pt at 1.6 Å", "Mn₂Au ends, before relaxing and in one cell of its face, in Mn₂Au, Mn₂Au at 2.3 Å", "the potential has no spin, and was given V in place of Mn", "in the search, magnetic Mn₂Au kept its bulk's structure throughout"], "other_endings": [], "bonding": "shortest distance across 2.51 Å (Mn–Pt, the film's atom first); contacts within 1.17 times their covalent radii and 0.7 Å of both atoms' shortest: Mn–Pt 19.6 per nm² at 2.51–3.12 Å, Mn–Si 1.8 per nm² at 2.61 Å, Au–Pt 5.3 per nm² at 2.73–2.76 Å", "magnetism": ["bulk Mn₂Au is antiferromagnetic, with 4.0 µB on Mn, which came lowest from 8 collinear starts in VASP's r²SCAN before it was relaxed, by 216 meV for each magnetic atom; longer and non-collinear orders weren't tried, and the real crystal's may differ", "in our DFT code's spheres, which differ from VASP's, its magnetic atoms nearest the interface have 3.7 to 4.1 µB on Mn, against 4.0 µB on Mn at the bare face; inside the slab they have 3.8 to 3.9 µB on Mn", "Mn₂Au's cells are counted as magnetic ones, and its slab's moments needn't cancel", "with spins started as in the bulk, the joined cell has −0.6 µB, and its parts 0.0"], "moments_of_the_structures_atoms_bohr_magnetons": [-0.0, -0.0, 0.0, 0.0, -0.0, -0.0, -0.0, -0.0, 0.0, 0.01, -0.0, -0.02, -0.0, -0.0, -0.0, -0.0, -0.0, 0.0, -0.0, 0.0, -0.01, -0.01, -0.02, 0.06, -0.0, -0.0, -0.0, -0.0, -0.0, 0.0, -0.0, -0.0, -0.01, 0.0, 0.01, 0.01, -0.0, 0.0, -0.0, -0.0, -0.0, -0.0, -0.0, -0.0, 0.0, -0.01, 0.0, -0.02, 4.02, -4.02, 0.0, 3.86, -3.85, -0.0, 3.82, -3.86, 0.0, 3.79, -3.74, -0.01, 3.73, -3.92, 0.0, 4.01, -4.02, -0.0, 3.85, -3.86, -0.0, 3.85, -3.82, -0.0, 3.82, -3.92, 0.01, 4.07, -3.93, -0.03, 4.01, -4.02, -0.0, 3.86, -3.85, -0.0, 3.86, -3.86, 0.0, 3.8, -3.89, -0.02, 3.91, -3.99, -0.03], "structure": {"cell_A": [[7.876, 0.0, 0.0], [3.938, 7.139, 0.0], [0.0, 0.0, 36.0]], "symbols": "Pt Si Pt Pt Si Pt Pt Si Pt Pt Si Pt Pt Si Pt Pt Si Pt Pt Si Pt Pt Si Pt Pt Si Pt Pt Si Pt Pt Si Pt Pt Si Pt Pt Si Pt Pt Si Pt Pt Si Pt Pt Si Pt Mn Mn Au Mn Mn Au Mn Mn Au Mn Mn Au Mn Mn Au Mn Mn Au Mn Mn Au Mn Mn Au Mn Mn Au Mn Mn Au Mn Mn Au Mn Mn Au Mn Mn Au Mn Mn Au Mn Mn Au", "substrate_atoms": 48, "positions_from_the_learned_potential_A": [[1.97, 1.59, 6.54], [3.94, 0.38, 7.01], [3.94, 2.79, 7.98], [3.94, 0.42, 9.55], [3.94, 2.77, 10.38], [1.97, 1.55, 11.19], [3.94, 2.64, 12.83], [1.97, 1.42, 13.64], [3.94, 0.21, 14.48], [1.99, 1.42, 16.04], [7.84, 0.18, 16.97], [3.98, 2.71, 17.64], [3.94, 5.16, 6.54], [5.91, 3.95, 7.01], [5.91, 6.36, 7.98], [5.91, 3.99, 9.55], [5.91, 6.34, 10.38], [3.94, 5.12, 11.19], [5.91, 6.21, 12.83], [3.94, 4.99, 13.63], [5.91, 3.77, 14.46], [3.92, 4.99, 16.03], [9.84, 3.8, 16.95], [5.93, 6.15, 17.51], [5.9, 1.59, 6.54], [7.87, 0.38, 7.01], [7.87, 2.79, 7.98], [7.88, 0.42, 9.55], [7.88, 2.77, 10.38], [5.91, 1.55, 11.19], [7.88, 2.64, 12.83], [5.9, 1.42, 13.64], [7.87, 0.21, 14.47], [5.91, 1.41, 16.07], [3.93, 0.31, 17.01], [7.94, 2.48, 17.65], [7.87, 5.16, 6.54], [9.84, 3.95, 7.01], [9.84, 6.36, 7.98], [9.84, 3.99, 9.55], [9.84, 6.34, 10.38], [7.88, 5.12, 11.19], [9.84, 6.21, 12.83], [7.88, 5.0, 13.63], [9.85, 3.77, 14.45], [7.88, 4.94, 16.02], [5.96, 3.78, 16.96], [9.73, 6.14, 17.61], [5.9, 6.16, 29.46], [8.51, 6.18, 29.46], [7.21, 3.79, 29.46], [3.94, 0.21, 27.06], [6.54, 4.99, 27.06], [9.18, 4.98, 27.06], [5.9, 6.16, 24.66], [8.51, 6.18, 24.66], [7.21, 3.79, 24.66], [3.94, 0.21, 22.25], [6.54, 4.99, 22.25], [9.18, 4.98, 22.25], [5.9, 6.16, 19.85], [8.51, 6.18, 19.85], [7.21, 3.79, 19.85], [5.9, 1.4, 29.46], [8.51, 1.43, 29.46], [11.15, 6.17, 29.46], [7.87, 2.59, 27.06], [6.54, 0.24, 27.06], [1.3, 0.22, 27.06], [5.9, 1.4, 24.66], [8.51, 1.43, 24.66], [11.15, 6.17, 24.66], [7.87, 2.59, 22.25], [6.54, 0.24, 22.25], [1.3, 0.22, 22.25], [5.9, 1.4, 19.85], [8.51, 1.43, 19.85], [11.15, 6.17, 19.85], [9.84, 3.78, 29.46], [4.58, 3.8, 29.46], [3.27, 1.41, 29.46], [3.94, 4.97, 27.06], [2.61, 2.62, 27.06], [5.24, 2.6, 27.06], [9.84, 3.78, 24.66], [4.58, 3.8, 24.66], [3.27, 1.41, 24.66], [3.94, 4.97, 22.25], [2.61, 2.62, 22.25], [5.24, 2.6, 22.25], [9.84, 3.78, 19.85], [4.58, 3.8, 19.85], [3.27, 1.41, 19.85]], "relaxed_positions_A": [[1.97, 1.59, 6.54], [3.94, 0.38, 7.01], [3.94, 2.79, 7.98], [3.94, 0.42, 9.55], [3.94, 2.77, 10.38], [1.97, 1.55, 11.19], [3.94, 2.64, 12.83], [1.97, 1.41, 13.64], [3.94, 0.21, 14.48], [1.96, 1.39, 16.05], [7.87, 0.21, 17.0], [3.93, 2.63, 17.63], [3.94, 5.16, 6.54], [5.91, 3.95, 7.01], [5.91, 6.36, 7.98], [5.91, 3.99, 9.55], [5.91, 6.34, 10.38], [3.94, 5.12, 11.19], [5.91, 6.21, 12.83], [3.94, 5.0, 13.63], [5.91, 3.77, 14.47], [3.93, 4.97, 16.04], [9.83, 3.78, 16.86], [5.9, 6.14, 17.63], [5.9, 1.59, 6.54], [7.87, 0.38, 7.01], [7.87, 2.79, 7.98], [7.88, 0.42, 9.55], [7.88, 2.77, 10.38], [5.91, 1.55, 11.19], [7.88, 2.64, 12.83], [5.9, 1.42, 13.64], [7.87, 0.21, 14.47], [5.9, 1.4, 16.08], [3.92, 0.24, 17.01], [7.91, 2.56, 17.67], [7.87, 5.16, 6.54], [9.84, 3.95, 7.01], [9.84, 6.36, 7.98], [9.84, 3.99, 9.55], [9.84, 6.34, 10.38], [7.88, 5.12, 11.19], [9.84, 6.21, 12.83], [7.86, 5.0, 13.63], [9.84, 3.78, 14.43], [7.86, 4.95, 16.05], [5.91, 3.78, 17.0], [9.8, 6.14, 17.6], [5.9, 6.15, 29.44], [8.51, 6.18, 29.44], [7.21, 3.78, 29.44], [3.93, 0.2, 27.04], [6.54, 4.99, 27.04], [9.18, 4.97, 27.04], [5.9, 6.15, 24.63], [8.51, 6.18, 24.63], [7.21, 3.78, 24.63], [3.92, 0.18, 22.3], [6.54, 4.97, 22.34], [9.18, 4.95, 22.18], [5.93, 6.17, 20.13], [8.45, 6.17, 19.84], [7.22, 3.78, 20.04], [5.9, 1.39, 29.44], [8.51, 1.42, 29.44], [11.14, 6.16, 29.44], [7.87, 2.58, 27.04], [6.54, 0.23, 27.04], [1.3, 0.21, 27.04], [5.9, 1.39, 24.63], [8.51, 1.42, 24.63], [11.14, 6.16, 24.63], [7.88, 2.59, 22.33], [6.52, 0.22, 22.26], [1.27, 0.24, 22.33], [5.9, 1.4, 19.2], [8.55, 1.38, 19.91], [11.17, 6.19, 19.96], [9.84, 3.77, 29.44], [4.57, 3.8, 29.44], [3.27, 1.4, 29.44], [3.93, 4.96, 27.04], [2.6, 2.61, 27.04], [5.24, 2.59, 27.04], [9.84, 3.77, 24.63], [4.57, 3.8, 24.63], [3.27, 1.4, 24.63], [3.95, 4.97, 22.28], [2.6, 2.61, 22.27], [5.24, 2.57, 22.21], [9.88, 3.8, 19.47], [4.62, 3.86, 19.86], [3.32, 1.41, 20.02]], "largest_force_eV_per_A": 0.074}, "run_times": ["structure search with the learned potential PET-MAD and D3 (93 atoms): 85 s on 16 vCPUs (Intel Xeon).", "r²SCAN+rVV10 relaxation of a slab in our DFT code, 3 runs (45 to 93 atoms): 29 to 1,140 s each on 16 vCPUs (Intel Xeon).", "r²SCAN+rVV10 single point of a slab in our DFT code (93 atoms): 378 s on 60 vCPUs (AMD EPYC).", "r²SCAN+rVV10 single point of a slab in our DFT code, 2 runs (45 to 48 atoms): 128 to 140 s each on 16 vCPUs (Intel Xeon)."]}